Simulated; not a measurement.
{"formula": "MgMn2Ni9", "space_group": "P4/mmm", "property": "Bader charges", "method": {"name": "r²SCAN, with Bader's analysis of the density", "program": "our DFT code", "known_error": "In our tests on over 100 crystals, our DFT code's and VASP's mean charges of an element differed by 0.01 e in the median, and by about 0.3 e at most, in perchlorates, where our DFT code's match a calculation with all the electrons."}, "notes": ["Sites are numbered by element in the order of the structure's list, and are given only where an element's atoms differ by 0.05 e or more.", "A Bader charge is not an oxidation state: in a salt it's usually smaller, and in an alloy it also counts how the atoms share the space.", "Our own script averages the atoms' charges, and gives any maximum of the density on a bond between two like atoms of a non-metal or metalloid to those atoms.", "Electrons between the atoms, as in an electride, count as an atom's unless the density has a maximum there.", "The remaining notes are on the crystal's structure and ground state.", "r²SCAN can give a metal moments that are too large, or that the real one lacks, and can choose the wrong order."], "values": {"mean_charges_e": {"Mg": 1.59, "Mn": 0.68, "Ni": -0.33}, "charges_of_unlike_sites_e": {"Ni1": -0.56, "Ni2": -0.23, "Ni3": -0.22, "Ni4": -0.38}, "mean_basin_volumes_Å3": {"Mg": 4.7, "Mn": 10.0, "Ni": 12.3}}, "structure": {"cell": {"a": 3.569, "c": 10.67}, "sites": [["Mg", "1a", 0, 0, 0], ["Mn", "2g", 0, 0, 0.3347], ["Ni", "1c", 0.5, 0.5, 0], ["Ni", "2e", 0, 0.5, 0.5], ["Ni", "2h", 0.5, 0.5, 0.3352], ["Ni", "4i", 0, 0.5, 0.1717]], "relaxed_in": "r²SCAN", "starting_structure": "a calculated one from the Alexandria database"}, "ground_state": {"method": "r²SCAN", "program": "our DFT code", "energy_above_hull_meV_per_atom": 38, "magnetic_order": "ferromagnetic"}, "run_times": {"this_property": ["Our DFT code, r²SCAN single point with Bader charges (12 atoms, 726 k-points, spin-polarised): 48 s on 16 vCPUs (AMD EPYC)."]}}